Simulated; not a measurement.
{"formula": "Cu2CdSiS4", "space_group": "Pmn2_1", "property": "relaxed structure and ground state", "method": {"name": "PBE", "program": "dft", "in_general": "The crystal is relaxed with density functional theory in a plane-wave PAW code, using PBE, a GGA functional, with spin. DFT starts from a learned potential's guess (PET-MAD or PET-OMat) where that lies near the starting structure, and from the starting structure too where the guess goes far. A few collinear magnetic orders are tried wherever a moment survives, and the relaxation keeps the starting symmetry unless such an order lowers it. All this is at 0 K, for perfectly ordered crystals, without zero-point energy, spin–orbit coupling, a Hubbard U or long-range dispersion forces."}, "structure": {"cell": {"a": 7.667, "b": 6.503, "c": 6.287}, "sites": [["Cu", "4b", 0.2484, 0.1755, 0], ["Cd", "2a", 0, 0.349, 0.4965], ["Si", "2a", 0, 0.6806, 0.9928], ["S", "2a", 0, 0.3587, 0.9038], ["S", "2a", 0, 0.7092, 0.3361], ["S", "4b", 0.2241, 0.8409, 0.8656]], "relaxed_in": "PBE", "starting_structure": "a calculated one from the Materials Project", "before_relaxation": {"space_group": "Pmn2_1", "cell": {"a": 7.661, "b": 6.495, "c": 6.284}, "sites": [["Cu", "4b", 0.2482, 0.1756, 0], ["Cd", "2a", 0, 0.349, 0.497], ["Si", "2a", 0, 0.6812, 0.993], ["S", "2a", 0, 0.3594, 0.9047], ["S", "2a", 0, 0.7099, 0.3356], ["S", "4b", 0.2239, 0.8411, 0.8655]]}}, "values": {"volume_Å3_per_atom": 19.59, "density_g_per_cm3": 4.19, "formation_energy_eV_per_atom": -0.521, "band_gap_eV": 0.95, "least_direct_gap_eV": 0.95, "magnetic_order": "none"}, "notes_on_the_results": {"notes": ["Relaxed Cu₂CdSiS₄: space group Pmn2_1, 16 atoms in the primitive cell, 19.59 Å³ per atom, 4.19 g/cm³", "Neighbours: Cu has 4 S (2 at 2.31, 1 at 2.33 and 1 at 2.34 Å) [CuS₄ tetrahedron, angles 102 to 114°]. Cd has 4 S (1 at 2.55, 1 at 2.56 and 2 at 2.58 Å) [CdS₄ tetrahedron]. Si has 4 S (2 at 2.16 and 2 at 2.17 Å) [SiS₄ tetrahedron, angles 105 to 112°]. S1 has 1 Si at 2.17 Å, 2 Cu at 2.33 Å and 1 Cd at 2.56 Å. S2 has 1 Si at 2.17 Å, 2 Cu at 2.31 Å and 1 Cd at 2.55 Å. S3 has 1 Si at 2.16 Å, 2 Cu at 2.31 and 2.34 Å and 1 Cd at 2.58 Å. The shortest Cu–Cd distance is 3.64 Å, Cu–Si 3.74 Å, Cd–Si 3.79 Å and Cu–Cu 3.81 Å.", "Formation energy: −0.521 eV per atom, from fcc Cu (space group Fm-3m), hcp Cd (space group P6_3/mmc), Si (space group Fd-3m) and orthorhombic S₈ (space group Fddd).", "Magnetism: no moments survive from a start with parallel spins.", "Band gap (PBE): 0.95 eV, direct, at Γ."]}, "run_times": {"this_calculation": ["PBE single point, 3 runs (16 atoms): from 16 s (36 k-points, spin-polarised) to 30 s (120 k-points) on 4 vCPUs (AMD EPYC), summing to 64 s.", "PBE relaxation, 2 runs (16 atoms): 15 s (72 k-points, 2 steps) and 19 s (36 k-points, 5 steps) on 4 vCPUs (AMD EPYC).", "PBE single point with band energies (16 atoms, 72 k-points, bands at 95 k-points): 18 s on 16 vCPUs (Intel Xeon).", "PBE single point with band energies (16 atoms, 72 k-points, bands at 4 k-points): 13 s on 4 vCPUs (AMD EPYC).", "Together these used 12 vCPU-minutes."]}}